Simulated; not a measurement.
{"formula": "Ba2Cu3O6", "space_group": "P2/m", "property": "band gap", "method": {"name": "HSE06, without phonons or spin–orbit coupling", "program": "dft", "known_error": "In our tests on nine magnetic oxides of copper, HSE06's gap was always wider than the measured one, by 1.4 eV on average."}, "notes": ["HSE06 can hold up moments and open a false gap in a compound of more than divalent copper that is really a metal.", "Coordinates of k are in the reciprocal axes of the conventional cell.", "The remaining notes are on the crystal's structure and ground state.", "r²SCAN can choose the wrong magnetic order, or give one to a crystal that really has none."], "caution": "The crystal's structure or ground state is in some doubt; see the notes after the results.", "structure": {"cell": {"a": 8.202, "b": 7.403, "c": 12.619, "beta": 115.54}, "sites": [["Ba", "2m", 0.0965, 0, 0.2472], ["Ba", "2m", 0.4594, 0, 0.7503], ["Ba", "2n", 0.2007, 0.5, 0.7465], ["Ba", "2n", 0.2386, 0.5, 0.2492], ["Cu", "2i", 0, 0.2497, 0], ["Cu", "2k", 0, 0.2555, 0.5], ["Cu", "4o", 0.3354, 0.248, 0.5], ["Cu", "4o", 0.3337, 0.2516, 0.0003], ["O", "4o", 0.1034, 0.2695, 0.3877], ["O", "4o", 0.1002, 0.2641, 0.8886], ["O", "4o", 0.2472, 0.2548, 0.6088], ["O", "4o", 0.248, 0.2348, 0.1119], ["O", "4o", 0.4287, 0.2528, 0.8932], ["O", "4o", 0.4274, 0.2302, 0.3908]], "relaxed_in": "r²SCAN", "starting_structure": "a calculated one from the Materials Project"}, "values": {"band_gap_eV": 1.66, "gap_type": "indirect, but nearly direct", "valence_top_at": "Γ", "conduction_bottom_at": "zone-boundary point k = (0, 0.5, 0)", "least_direct_gap_eV": 1.68, "least_direct_gap_at": "zone-boundary point k = (0, 0.5, 0)", "sizes_of_the_largest_moments_within_atomic_spheres_μB": {"Cu": 0.7}}, "ground_state": {"method": "r²SCAN", "program": "dft", "energy_above_hull_meV_per_atom": 0, "band_gap_eV": 0.16, "magnetic_order": "antiferromagnetic"}, "notes_on_the_results": {"notes": ["The remaining notes are on the crystal's structure and ground state.", "The crystal's relaxation moved far from the starting structure."]}, "run_times": {"this_property": ["HSE06 single point with band energies, 2 runs (44 atoms, 12 k-points, spin-polarised): 1.8 min (bands at 6 k-points) and 2.2 min (bands at 5 k-points) on 32 vCPUs (AMD EPYC)."]}}